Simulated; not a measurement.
{"material": "amorphous Ta₀.₈La₀.₂O₂.₃ on GaN", "family": "amorphous insulators on GaN and silicon carbide", "design": {"channel": "GaN", "host": "Ta", "guest": "La", "share": 0.2, "nitrogen": 0}, "what": "one periodic stack of amorphous Ta₀.₈La₀.₂O₂.₃ and GaN(0001), with two interfaces", "formula": "Ga120La6Ta24H18N120O78", "method": "Quenched from the melt with the learned potential PET-MAD, and partly relaxed in r²SCAN with the channel's inner planes held. The barriers use this stack's line-up, HSE06 edges for the channel, and dielectric-dependent PBE0 edges for the vibrating glass. The channel is two mirrored halves, whose backs are capped with hydrogen and face each other across a gap.", "check_against_measurements": {"summary": "Barriers for holes were compared with 18 photoemission values from three groups, mostly of simple oxides on GaN. A change of insulator within one group's values was 0.63 eV off, against 1.03 eV for predicting no change, but among the metal oxides alone it was hardly better than predicting no change. Barriers for electrons failed the same check (1.6 eV off, no better than no change), and oxynitrides, the interface's own dipole and the other properties are unchecked.", "properties": {"barrier for holes": {"bar": "missed, with an error in a change of 0.63 eV, where 0.5 was allowed and predicting no change gives 1.03", "least_change_taken_as_resolved": "0.65 eV"}}, "failed": {"barrier for electrons": "an error in a change of 1.63 eV, against a bar of 0.50 and 1.60 for predicting no change"}}, "known_limit": "Against 12 measured cases on GaN and SiC, ten of this method's conduction edges were within about 0.8 eV, as often high as low. MgO's was about 3 eV too low, and that of an oxide of Al and Ti 1.5 eV too high. So a change in the barrier for electrons between insulators was no better than predicting none.", "caveats": ["By our own rule, a cell is partly crystallised if its cations' strongest Bragg peak is over half a perfect crystal's. Glassy ones have 0.15 to 0.4 of it, and some lie between.", "The hybrid's gaps of these glasses can miss those of real films by about 2 eV either way. Silica's is 9.9 eV against a measured 8.9 (Afanas'ev and Stesmans, 2000), and MgO's barriers on GaN are 2.3 eV for holes and 0.1 for electrons, against a measured 1.2 and 2.8 (Supardan and colleagues, 2019)."], "against_photoemission": "This very pair wasn't compared. In the check's Ta₂O₅ on GaN, the insulator's conduction edge over the channel's valence edge is 0.78 eV above one group's measured value, and the barrier for holes is 0.44 eV above one group's measured value. This design may miss by another amount.", "quench_ps": 13.8, "partly_crystallised": false, "strongest_bragg_peak_of_the_cations": 0.271, "barriers_ev": {"electrons": 1.51, "holes": 1.026}, "r2scan_gap_at_one_k_point_ev": 2.251, "largest_force_left_ev_angstrom": 0.064, "structure_from_learned_potential": {"lattice_angstrom": [[9.567, 5.524, 0.0], [-9.567, 5.524, 0.0], [0.0, 0.0, 46.217]], "sites_fractional": [["Ga", 0.9949, 0.4967, 0.6079], ["Ga", 0.1621, 0.8317, 0.6041], ["Ga", 0.0001, 0.9996, 0.6043], ["Ga", 0.1622, 0.331, 0.6076], ["Ga", 0.3315, 0.6637, 0.6088], ["Ga", 0.3316, 0.1656, 0.6054], ["Ga", 0.4995, 0.4968, 0.6049], ["Ga", 0.6661, 0.8327, 0.6067], ["Ga", 0.4917, 0.9971, 0.6095], ["Ga", 0.6669, 0.3339, 0.6079], ["Ga", 0.8323, 0.6673, 0.6042], ["Ga", 0.8309, 0.1656, 0.6078], ["N", 0.1658, 0.6632, 0.5945], ["N", 0.331, 0.9978, 0.5919], ["N", 0.1668, 0.1691, 0.5923], ["N", 0.3301, 0.498, 0.5939], ["N", 0.4963, 0.832, 0.595], ["N", 0.5007, 0.3316, 0.593], ["N", 0.6646, 0.6665, 0.5923], ["N", 0.8299, 0.9988, 0.5931], ["N", 0.6618, 0.1626, 0.5953], ["N", 0.8322, 0.4991, 0.5923], ["N", 0.9973, 0.8331, 0.5914], ["N", 0.996, 0.3319, 0.5933], ["Ga", 0.1667, 0.6654, 0.5513], ["Ga", 0.334, 0.0, 0.5504], ["Ga", 0.1673, 0.1677, 0.5505], ["Ga", 0.3323, 0.4997, 0.5512], ["Ga", 0.499, 0.8334, 0.5518], ["Ga", 0.5007, 0.333, 0.5507], ["Ga", 0.6666, 0.667, 0.5503], ["Ga", 0.8325, 0.0, 0.5508], ["Ga", 0.6658, 0.1658, 0.5519], ["Ga", 0.8334, 0.4993, 0.5506], ["Ga", 0.9997, 0.8334, 0.5497], ["Ga", 0.9994, 0.3331, 0.5512], ["N", 0.0, 0.5, 0.537], ["N", 0.1667, 0.8333, 0.537], ["N", 0.0, 0.0, 0.537], ["N", 0.1667, 0.3333, 0.537], ["N", 0.3333, 0.6667, 0.537], ["N", 0.3333, 0.1667, 0.537], ["N", 0.5, 0.5, 0.537], ["N", 0.6667, 0.8333, 0.537], ["N", 0.5, 0.0, 0.537], ["N", 0.6667, 0.3333, 0.537], ["N", 0.8333, 0.6667, 0.537], ["N", 0.8333, 0.1667, 0.537], ["Ga", 0.0, 0.5, 0.4947], ["Ga", 0.1667, 0.8333, 0.4947], ["Ga", 0.0, 0.0, 0.4947], ["Ga", 0.1667, 0.3333, 0.4947], ["Ga", 0.3333, 0.6667, 0.4947], ["Ga", 0.3333, 0.1667, 0.4947], ["Ga", 0.5, 0.5, 0.4947], ["Ga", 0.6667, 0.8333, 0.4947], ["Ga", 0.5, 0.0, 0.4947], ["Ga", 0.6667, 0.3333, 0.4947], ["Ga", 0.8333, 0.6667, 0.4947], ["Ga", 0.8333, 0.1667, 0.4947], ["N", 0.1667, 0.6667, 0.4808], ["N", 0.3333, 1.0, 0.4808], ["N", 0.1667, 0.1667, 0.4808], ["N", 0.3333, 0.5, 0.4808], ["N", 0.5, 0.8333, 0.4808], ["N", 0.5, 0.3333, 0.4808], ["N", 0.6667, 0.6667, 0.4808], ["N", 0.8333, 1.0, 0.4808], ["N", 0.6667, 0.1667, 0.4808], ["N", 0.8333, 0.5, 0.4808], ["N", 0.0, 0.8333, 0.4808], ["N", 1.0, 0.3333, 0.4808], ["Ga", 0.1667, 0.6667, 0.4385], ["Ga", 0.3333, 1.0, 0.4385], ["Ga", 0.1667, 0.1667, 0.4385], ["Ga", 0.3333, 0.5, 0.4385], ["Ga", 0.5, 0.8333, 0.4385], ["Ga", 0.5, 0.3333, 0.4385], ["Ga", 0.6667, 0.6667, 0.4385], ["Ga", 0.8333, 1.0, 0.4385], ["Ga", 0.6667, 0.1667, 0.4385], ["Ga", 0.8333, 0.5, 0.4385], ["Ga", 0.0, 0.8333, 0.4385], ["Ga", 1.0, 0.3333, 0.4385], ["N", 0.0, 0.5, 0.4246], ["N", 0.1667, 0.8333, 0.4246], ["N", 0.0, 0.0, 0.4246], ["N", 0.1667, 0.3333, 0.4246], ["N", 0.3333, 0.6667, 0.4246], ["N", 0.3333, 0.1667, 0.4246], ["N", 0.5, 0.5, 0.4246], ["N", 0.6667, 0.8333, 0.4246], ["N", 0.5, 0.0, 0.4246], ["N", 0.6667, 0.3333, 0.4246], ["N", 0.8333, 0.6667, 0.4246], ["N", 0.8333, 0.1667, 0.4246], ["Ga", 0.0, 0.5, 0.3823], ["Ga", 0.1667, 0.8333, 0.3823], ["Ga", 0.0, 0.0, 0.3823], ["Ga", 0.1667, 0.3333, 0.3823], ["Ga", 0.3333, 0.6667, 0.3823], ["Ga", 0.3333, 0.1667, 0.3823], ["Ga", 0.5, 0.5, 0.3823], ["Ga", 0.6667, 0.8333, 0.3823], ["Ga", 0.5, 0.0, 0.3823], ["Ga", 0.6667, 0.3333, 0.3823], ["Ga", 0.8333, 0.6667, 0.3823], ["Ga", 0.8333, 0.1667, 0.3823], ["N", 0.1667, 0.6667, 0.3684], ["N", 0.3333, 1.0, 0.3684], ["N", 0.1667, 0.1667, 0.3684], ["N", 0.3333, 0.5, 0.3684], ["N", 0.5, 0.8333, 0.3684], ["N", 0.5, 0.3333, 0.3684], ["N", 0.6667, 0.6667, 0.3684], ["N", 0.8333, 1.0, 0.3684], ["N", 0.6667, 0.1667, 0.3684], ["N", 0.8333, 0.5, 0.3684], ["N", 0.0, 0.8333, 0.3684], ["N", 1.0, 0.3333, 0.3684], ["H", 0.3333, 1.0, 0.3464], ["H", 0.1667, 0.1667, 0.3464], ["H", 0.3333, 0.5, 0.3464], ["H", 0.5, 0.8333, 0.3464], ["H", 0.6667, 0.6667, 0.3464], ["H", 0.6667, 0.1667, 0.3464], ["H", 0.8333, 0.5, 0.3464], ["H", 0.0, 0.8333, 0.3464], ["H", 1.0, 0.3333, 0.3464], ["Ga", 0.0031, 0.5008, 0.0023], ["Ga", 0.1662, 0.8338, 0.9999], ["Ga", 0.9998, 0.9993, 0.9999], ["Ga", 0.168, 0.336, 0.0004], ["Ga", 0.3345, 0.6676, 0.0011], ["Ga", 0.3359, 0.1637, 0.9973], ["Ga", 0.4987, 0.5015, 0.0001], ["Ga", 0.6666, 0.8337, 0.0011], ["Ga", 0.4979, 0.9986, 0.0008], ["Ga", 0.6678, 0.338, 1.0], ["Ga", 0.8352, 0.6674, 0.0017], ["Ga", 0.8319, 0.1671, 0.9987], ["N", 0.1688, 0.6691, 0.0141], ["N", 0.3322, 0.9994, 0.014], ["N", 0.1696, 0.1672, 0.0119], ["N", 0.3329, 0.5013, 0.0151], ["N", 0.5001, 0.834, 0.015], ["N", 0.4982, 0.3328, 0.0128], ["N", 0.6676, 0.6668, 0.0137], ["N", 0.8343, 0.0029, 0.0132], ["N", 0.666, 0.1685, 0.0127], ["N", 0.8351, 0.5009, 0.0151], ["N", 0.0004, 0.8345, 0.0148], ["N", 0.998, 0.3303, 0.0138], ["Ga", 0.1675, 0.6677, 0.0563], ["Ga", 0.333, 0.0002, 0.056], ["Ga", 0.1678, 0.1667, 0.0552], ["Ga", 0.3334, 0.5004, 0.0566], ["Ga", 0.4998, 0.8333, 0.0566], ["Ga", 0.4993, 0.3328, 0.0555], ["Ga", 0.6666, 0.6665, 0.0562], ["Ga", 0.8338, 0.0007, 0.0558], ["Ga", 0.6669, 0.167, 0.0557], ["Ga", 0.8334, 0.5001, 0.0567], ["Ga", 0.0004, 0.8336, 0.0564], ["Ga", 0.9996, 0.3324, 0.0562], ["N", 0.0, 0.5, 0.07], ["N", 0.1667, 0.8333, 0.07], ["N", 0.0, 0.0, 0.07], ["N", 0.1667, 0.3333, 0.07], ["N", 0.3333, 0.6667, 0.07], ["N", 0.3333, 0.1667, 0.07], ["N", 0.5, 0.5, 0.07], ["N", 0.6667, 0.8333, 0.07], ["N", 0.5, 0.0, 0.07], ["N", 0.6667, 0.3333, 0.07], ["N", 0.8333, 0.6667, 0.07], ["N", 0.8333, 0.1667, 0.07], ["Ga", 0.0, 0.5, 0.1124], ["Ga", 0.1667, 0.8333, 0.1124], ["Ga", 0.0, 0.0, 0.1124], ["Ga", 0.1667, 0.3333, 0.1124], ["Ga", 0.3333, 0.6667, 0.1124], ["Ga", 0.3333, 0.1667, 0.1124], ["Ga", 0.5, 0.5, 0.1124], ["Ga", 0.6667, 0.8333, 0.1124], ["Ga", 0.5, 0.0, 0.1124], ["Ga", 0.6667, 0.3333, 0.1124], ["Ga", 0.8333, 0.6667, 0.1124], ["Ga", 0.8333, 0.1667, 0.1124], ["N", 0.1667, 0.6667, 0.1262], ["N", 0.3333, 1.0, 0.1262], ["N", 0.1667, 0.1667, 0.1262], ["N", 0.3333, 0.5, 0.1262], ["N", 0.5, 0.8333, 0.1262], ["N", 0.5, 0.3333, 0.1262], ["N", 0.6667, 0.6667, 0.1262], ["N", 0.8333, 1.0, 0.1262], ["N", 0.6667, 0.1667, 0.1262], ["N", 0.8333, 0.5, 0.1262], ["N", 0.0, 0.8333, 0.1262], ["N", 1.0, 0.3333, 0.1262], ["Ga", 0.1667, 0.6667, 0.1686], ["Ga", 0.3333, 1.0, 0.1686], ["Ga", 0.1667, 0.1667, 0.1686], ["Ga", 0.3333, 0.5, 0.1686], ["Ga", 0.5, 0.8333, 0.1686], ["Ga", 0.5, 0.3333, 0.1686], ["Ga", 0.6667, 0.6667, 0.1686], ["Ga", 0.8333, 1.0, 0.1686], ["Ga", 0.6667, 0.1667, 0.1686], ["Ga", 0.8333, 0.5, 0.1686], ["Ga", 0.0, 0.8333, 0.1686], ["Ga", 1.0, 0.3333, 0.1686], ["N", 0.0, 0.5, 0.1824], ["N", 0.1667, 0.8333, 0.1824], ["N", 0.0, 0.0, 0.1824], ["N", 0.1667, 0.3333, 0.1824], ["N", 0.3333, 0.6667, 0.1824], ["N", 0.3333, 0.1667, 0.1824], ["N", 0.5, 0.5, 0.1824], ["N", 0.6667, 0.8333, 0.1824], ["N", 0.5, 0.0, 0.1824], ["N", 0.6667, 0.3333, 0.1824], ["N", 0.8333, 0.6667, 0.1824], ["N", 0.8333, 0.1667, 0.1824], ["Ga", 0.0, 0.5, 0.2248], ["Ga", 0.1667, 0.8333, 0.2248], ["Ga", 0.0, 0.0, 0.2248], ["Ga", 0.1667, 0.3333, 0.2248], ["Ga", 0.3333, 0.6667, 0.2248], ["Ga", 0.3333, 0.1667, 0.2248], ["Ga", 0.5, 0.5, 0.2248], ["Ga", 0.6667, 0.8333, 0.2248], ["Ga", 0.5, 0.0, 0.2248], ["Ga", 0.6667, 0.3333, 0.2248], ["Ga", 0.8333, 0.6667, 0.2248], ["Ga", 0.8333, 0.1667, 0.2248], ["N", 0.1667, 0.6667, 0.2386], ["N", 0.3333, 1.0, 0.2386], ["N", 0.1667, 0.1667, 0.2386], ["N", 0.3333, 0.5, 0.2386], ["N", 0.5, 0.8333, 0.2386], ["N", 0.5, 0.3333, 0.2386], ["N", 0.6667, 0.6667, 0.2386], ["N", 0.8333, 1.0, 0.2386], ["N", 0.6667, 0.1667, 0.2386], ["N", 0.8333, 0.5, 0.2386], ["N", 0.0, 0.8333, 0.2386], ["N", 1.0, 0.3333, 0.2386], ["H", 0.3333, 1.0, 0.2607], ["H", 0.1667, 0.1667, 0.2607], ["H", 0.3333, 0.5, 0.2607], ["H", 0.5, 0.8333, 0.2607], ["H", 0.6667, 0.6667, 0.2607], ["H", 0.6667, 0.1667, 0.2607], ["H", 0.8333, 0.5, 0.2607], ["H", 0.0, 0.8333, 0.2607], ["H", 1.0, 0.3333, 0.2607], ["O", 0.3482, 0.3665, 0.9143], ["O", 0.0621, 0.0287, 0.8533], ["Ta", 0.4059, 0.3316, 0.8782], ["O", 0.4444, 0.9781, 0.649], ["O", 0.6932, 0.6065, 0.7546], ["O", 0.8342, 0.3654, 0.9109], ["O", 0.6404, 0.8379, 0.9621], ["O", 0.8221, 0.1699, 0.9577], ["Ta", 0.771, 0.1609, 0.92], ["O", 0.8694, 0.0018, 0.6951], ["O", 0.5331, 0.8128, 0.7909], ["O", 0.2774, 0.4587, 0.8013], ["O", 0.4653, 0.6775, 0.9129], ["Ta", 0.2906, 0.9849, 0.6649], ["O", 0.3875, 0.1644, 0.8944], ["O", 0.7003, 0.3648, 0.647], ["O", 0.0116, 0.0208, 0.6436], ["O", 0.8825, 0.5456, 0.8164], ["O", 0.1162, 0.8275, 0.7615], ["O", 0.4587, 0.7002, 0.8516], ["O", 0.1797, 0.3704, 0.9614], ["O", 0.9392, 0.7904, 0.7194], ["O", 0.8568, 0.668, 0.9612], ["Ta", 0.098, 0.7398, 0.7245], ["Ta", 0.387, 0.3601, 0.7983], ["O", 0.009, 0.2479, 0.8354], ["O", 0.6465, 0.0874, 0.7473], ["O", 0.9283, 0.6429, 0.9112], ["O", 0.5831, 0.4868, 0.8778], ["O", 0.8351, 0.7257, 0.8552], ["Ta", 0.5013, 0.831, 0.9386], ["O", 0.9847, 0.9687, 0.9605], ["O", 0.2969, 0.1211, 0.7473], ["Ta", 0.678, 0.9929, 0.7774], ["O", 0.8305, 0.3654, 0.7713], ["O", 0.1533, 0.8453, 0.6438], ["O", 0.3579, 0.1389, 0.9579], ["O", 0.3425, 0.6417, 0.6519], ["O", 0.3908, 0.352, 0.7049], ["La", 0.7974, 0.6784, 0.8011], ["O", 0.7395, 0.8871, 0.7528], ["O", 0.696, 0.3819, 0.961], ["O", 0.5313, 0.6317, 0.7048], ["O", 0.2525, 0.6682, 0.8164], ["Ta", 0.6472, 0.2531, 0.7657], ["O", 0.5075, 0.5076, 0.6451], ["Ta", 0.5727, 0.4887, 0.727], ["O", 0.4257, 0.9816, 0.8517], ["Ta", 0.0144, 0.8654, 0.874], ["O", 0.8619, 0.1035, 0.7895], ["O", 0.8521, 0.1608, 0.648], ["O", 0.2434, 0.865, 0.701], ["O", 0.049, 0.0669, 0.7444], ["O", 0.1587, 0.6154, 0.732], ["O", 0.4175, 0.4033, 0.7591], ["La", 0.0324, 0.4575, 0.8051], ["O", 0.1472, 0.8382, 0.9603], ["O", 0.0039, 0.5088, 0.9622], ["O", 0.605, 0.1016, 0.7997], ["O", 0.0444, 0.4791, 0.8576], ["Ta", 0.8897, 0.9228, 0.7282], ["O", 0.9317, 0.202, 0.8955], ["O", 0.6646, 0.9635, 0.9111], ["O", 0.1439, 0.924, 0.9076], ["O", 0.1918, 0.0696, 0.6909], ["O", 0.201, 0.1908, 0.7966], ["Ta", 0.3993, 0.0594, 0.9265], ["O", 0.0995, 0.2637, 0.7019], ["Ta", 0.1816, 0.0136, 0.7792], ["O", 0.649, 0.8091, 0.6471], ["O", 0.986, 0.5006, 0.6479], ["Ta", 0.3268, 0.4933, 0.9382], ["La", 0.1338, 0.5006, 0.6844], ["O", 0.6021, 0.3296, 0.7345], ["Ta", 0.4965, 0.1404, 0.8303], ["O", 0.4776, 0.9725, 0.9611], ["La", 0.2784, 0.7513, 0.8697], ["Ta", 0.8609, 0.4986, 0.9409], ["Ta", 0.9577, 0.0631, 0.8225], ["Ta", 0.4125, 0.6519, 0.8133], ["O", 0.0912, 0.7691, 0.8567], ["O", 0.3321, 0.1475, 0.6445], ["O", 0.6987, 0.5247, 0.6949], ["Ta", 0.23, 0.2013, 0.7181], ["O", 0.6535, 0.2652, 0.8506], ["O", 0.5923, 0.155, 0.9199], ["O", 0.1852, 0.4811, 0.9054], ["O", 0.2529, 0.3544, 0.8631], ["O", 0.5306, 0.551, 0.8123], ["La", 0.82, 0.4935, 0.8652], ["Ta", 0.993, 0.1459, 0.6662], ["O", 0.9741, 0.5881, 0.6968], ["O", 0.7877, 0.935, 0.8365], ["Ta", 0.9996, 0.8358, 0.9388], ["O", 0.3739, 0.8797, 0.9134], ["O", 0.1361, 0.321, 0.6475], ["Ta", 0.8249, 0.5272, 0.667], ["O", 0.3454, 0.6722, 0.9603], ["O", 0.4734, 0.5112, 0.9615], ["O", 0.9884, 0.9306, 0.7973], ["O", 0.8437, 0.67, 0.6441], ["La", 0.6664, 0.7618, 0.8801], ["O", 0.4051, 0.2605, 0.8376], ["Ta", 0.0868, 0.3527, 0.8758], ["O", 0.8855, 0.8552, 0.9055], ["O", 0.3153, 0.0224, 0.8028], ["O", 0.5416, 0.298, 0.7928], ["Ta", 0.5126, 0.6514, 0.6652]]}, "structure_after_r2scan": {"lattice_angstrom": [[9.567, 5.524, 0.0], [-9.567, 5.524, 0.0], [0.0, 0.0, 46.217]], "sites_fractional": [["Ga", 0.9986, 0.4975, 0.6078], ["Ga", 0.1652, 0.8329, 0.6048], ["Ga", 0.0032, 0.0002, 0.6045], ["Ga", 0.1662, 0.3319, 0.6077], ["Ga", 0.3343, 0.6641, 0.609], ["Ga", 0.3339, 0.166, 0.6059], ["Ga", 0.5022, 0.4973, 0.6049], ["Ga", 0.6689, 0.833, 0.6073], ["Ga", 0.4945, 0.9979, 0.61], ["Ga", 0.6702, 0.3343, 0.6082], ["Ga", 0.8351, 0.6677, 0.6045], ["Ga", 0.8358, 0.1661, 0.6088], ["N", 0.169, 0.6646, 0.5945], ["N", 0.3339, 0.9985, 0.5921], ["N", 0.1696, 0.1697, 0.5922], ["N", 0.3333, 0.4991, 0.5938], ["N", 0.4991, 0.8327, 0.5952], ["N", 0.5036, 0.3318, 0.5931], ["N", 0.6677, 0.6674, 0.5923], ["N", 0.8328, 0.9992, 0.5934], ["N", 0.6659, 0.163, 0.5958], ["N", 0.8351, 0.4996, 0.5923], ["N", 0.0004, 0.8336, 0.5915], ["N", 0.9994, 0.3324, 0.5935], ["Ga", 0.1671, 0.6658, 0.5514], ["Ga", 0.3342, 0.0002, 0.5506], ["Ga", 0.1676, 0.1679, 0.5505], ["Ga", 0.3325, 0.4998, 0.5512], ["Ga", 0.4994, 0.8336, 0.552], ["Ga", 0.5009, 0.3329, 0.5509], ["Ga", 0.667, 0.6673, 0.5504], ["Ga", 0.8328, 0.0002, 0.5511], ["Ga", 0.6663, 0.1658, 0.5522], ["Ga", 0.8336, 0.4994, 0.5507], ["Ga", 0.0001, 0.8335, 0.5499], ["Ga", 0.9997, 0.3331, 0.5514], ["N", 0.0, 0.5, 0.537], ["N", 0.1667, 0.8333, 0.537], ["N", 0.0, 0.0, 0.537], ["N", 0.1667, 0.3333, 0.537], ["N", 0.3333, 0.6667, 0.537], ["N", 0.3333, 0.1667, 0.537], ["N", 0.5, 0.5, 0.537], ["N", 0.6667, 0.8333, 0.537], ["N", 0.5, 0.0, 0.537], ["N", 0.6667, 0.3333, 0.537], ["N", 0.8333, 0.6667, 0.537], ["N", 0.8333, 0.1667, 0.537], ["Ga", 0.0, 0.5, 0.4947], ["Ga", 0.1667, 0.8333, 0.4947], ["Ga", 0.0, 0.0, 0.4947], ["Ga", 0.1667, 0.3333, 0.4947], ["Ga", 0.3333, 0.6667, 0.4947], ["Ga", 0.3333, 0.1667, 0.4947], ["Ga", 0.5, 0.5, 0.4947], ["Ga", 0.6667, 0.8333, 0.4947], ["Ga", 0.5, 0.0, 0.4947], ["Ga", 0.6667, 0.3333, 0.4947], ["Ga", 0.8333, 0.6667, 0.4947], ["Ga", 0.8333, 0.1667, 0.4947], ["N", 0.1667, 0.6667, 0.4808], ["N", 0.3333, 1.0, 0.4808], ["N", 0.1667, 0.1667, 0.4808], ["N", 0.3333, 0.5, 0.4808], ["N", 0.5, 0.8333, 0.4808], ["N", 0.5, 0.3333, 0.4808], ["N", 0.6667, 0.6667, 0.4808], ["N", 0.8333, 1.0, 0.4808], ["N", 0.6667, 0.1667, 0.4808], ["N", 0.8333, 0.5, 0.4808], ["N", 0.0, 0.8333, 0.4808], ["N", 1.0, 0.3333, 0.4808], ["Ga", 0.1667, 0.6667, 0.4385], ["Ga", 0.3333, 1.0, 0.4385], ["Ga", 0.1667, 0.1667, 0.4385], ["Ga", 0.3333, 0.5, 0.4385], ["Ga", 0.5, 0.8333, 0.4385], ["Ga", 0.5, 0.3333, 0.4385], ["Ga", 0.6667, 0.6667, 0.4385], ["Ga", 0.8333, 1.0, 0.4385], ["Ga", 0.6667, 0.1667, 0.4385], ["Ga", 0.8333, 0.5, 0.4385], ["Ga", 0.0, 0.8333, 0.4385], ["Ga", 1.0, 0.3333, 0.4385], ["N", 0.0, 0.5, 0.4246], ["N", 0.1667, 0.8333, 0.4246], ["N", 0.0, 0.0, 0.4246], ["N", 0.1667, 0.3333, 0.4246], ["N", 0.3333, 0.6667, 0.4246], ["N", 0.3333, 0.1667, 0.4246], ["N", 0.5, 0.5, 0.4246], ["N", 0.6667, 0.8333, 0.4246], ["N", 0.5, 0.0, 0.4246], ["N", 0.6667, 0.3333, 0.4246], ["N", 0.8333, 0.6667, 0.4246], ["N", 0.8333, 0.1667, 0.4246], ["Ga", 0.0, 0.5, 0.3823], ["Ga", 0.1667, 0.8333, 0.3823], ["Ga", 0.0, 0.0, 0.3823], ["Ga", 0.1667, 0.3333, 0.3823], ["Ga", 0.3333, 0.6667, 0.3823], ["Ga", 0.3333, 0.1667, 0.3823], ["Ga", 0.5, 0.5, 0.3823], ["Ga", 0.6667, 0.8333, 0.3823], ["Ga", 0.5, 0.0, 0.3823], ["Ga", 0.6667, 0.3333, 0.3823], ["Ga", 0.8333, 0.6667, 0.3823], ["Ga", 0.8333, 0.1667, 0.3823], ["N", 0.1667, 0.6667, 0.3684], ["N", 0.3333, 1.0, 0.3684], ["N", 0.1667, 0.1667, 0.3684], ["N", 0.3333, 0.5, 0.3684], ["N", 0.5, 0.8333, 0.3684], ["N", 0.5, 0.3333, 0.3684], ["N", 0.6667, 0.6667, 0.3684], ["N", 0.8333, 1.0, 0.3684], ["N", 0.6667, 0.1667, 0.3684], ["N", 0.8333, 0.5, 0.3684], ["N", 0.0, 0.8333, 0.3684], ["N", 1.0, 0.3333, 0.3684], ["H", 0.3333, 1.0, 0.3464], ["H", 0.1667, 0.1667, 0.3464], ["H", 0.3333, 0.5, 0.3464], ["H", 0.5, 0.8333, 0.3464], ["H", 0.6667, 0.6667, 0.3464], ["H", 0.6667, 0.1667, 0.3464], ["H", 0.8333, 0.5, 0.3464], ["H", 0.0, 0.8333, 0.3464], ["H", 1.0, 0.3333, 0.3464], ["Ga", 0.0018, 0.5009, 0.002], ["Ga", 0.1661, 0.8349, 0.9998], ["Ga", 0.9987, 0.9998, 0.0005], ["Ga", 0.1677, 0.3361, 0.9999], ["Ga", 0.3337, 0.6675, 0.0005], ["Ga", 0.3347, 0.164, 0.9973], ["Ga", 0.4982, 0.5022, 0.9997], ["Ga", 0.6649, 0.8342, 0.0009], ["Ga", 0.4955, 0.9981, 0.0006], ["Ga", 0.6668, 0.3387, 0.9999], ["Ga", 0.8348, 0.668, 0.0018], ["Ga", 0.8298, 0.167, 0.9983], ["N", 0.1681, 0.6692, 0.0138], ["N", 0.3312, 0.0003, 0.0142], ["N", 0.1689, 0.1677, 0.0121], ["N", 0.3323, 0.5018, 0.0149], ["N", 0.4985, 0.8339, 0.0149], ["N", 0.4972, 0.3334, 0.0127], ["N", 0.6672, 0.6677, 0.0137], ["N", 0.8327, 0.0032, 0.0132], ["N", 0.6644, 0.1684, 0.0126], ["N", 0.8347, 0.5014, 0.0152], ["N", 0.0004, 0.8349, 0.015], ["N", 0.9973, 0.3303, 0.0133], ["Ga", 0.1675, 0.6678, 0.0561], ["Ga", 0.3329, 0.0003, 0.056], ["Ga", 0.1679, 0.167, 0.0552], ["Ga", 0.3333, 0.5005, 0.0563], ["Ga", 0.4994, 0.8333, 0.0565], ["Ga", 0.499, 0.333, 0.0554], ["Ga", 0.6665, 0.6666, 0.0561], ["Ga", 0.8334, 0.0008, 0.0558], ["Ga", 0.6665, 0.1669, 0.0555], ["Ga", 0.8333, 0.5001, 0.0567], ["Ga", 0.0004, 0.8336, 0.0565], ["Ga", 0.9995, 0.3323, 0.0559], ["N", 0.0, 0.5, 0.07], ["N", 0.1667, 0.8333, 0.07], ["N", 0.0, 0.0, 0.07], ["N", 0.1667, 0.3333, 0.07], ["N", 0.3333, 0.6667, 0.07], ["N", 0.3333, 0.1667, 0.07], ["N", 0.5, 0.5, 0.07], ["N", 0.6667, 0.8333, 0.07], ["N", 0.5, 0.0, 0.07], ["N", 0.6667, 0.3333, 0.07], ["N", 0.8333, 0.6667, 0.07], ["N", 0.8333, 0.1667, 0.07], ["Ga", 0.0, 0.5, 0.1124], ["Ga", 0.1667, 0.8333, 0.1124], ["Ga", 0.0, 0.0, 0.1124], ["Ga", 0.1667, 0.3333, 0.1124], ["Ga", 0.3333, 0.6667, 0.1124], ["Ga", 0.3333, 0.1667, 0.1124], ["Ga", 0.5, 0.5, 0.1124], ["Ga", 0.6667, 0.8333, 0.1124], ["Ga", 0.5, 0.0, 0.1124], ["Ga", 0.6667, 0.3333, 0.1124], ["Ga", 0.8333, 0.6667, 0.1124], ["Ga", 0.8333, 0.1667, 0.1124], ["N", 0.1667, 0.6667, 0.1262], ["N", 0.3333, 1.0, 0.1262], ["N", 0.1667, 0.1667, 0.1262], ["N", 0.3333, 0.5, 0.1262], ["N", 0.5, 0.8333, 0.1262], ["N", 0.5, 0.3333, 0.1262], ["N", 0.6667, 0.6667, 0.1262], ["N", 0.8333, 1.0, 0.1262], ["N", 0.6667, 0.1667, 0.1262], ["N", 0.8333, 0.5, 0.1262], ["N", 0.0, 0.8333, 0.1262], ["N", 1.0, 0.3333, 0.1262], ["Ga", 0.1667, 0.6667, 0.1686], ["Ga", 0.3333, 1.0, 0.1686], ["Ga", 0.1667, 0.1667, 0.1686], ["Ga", 0.3333, 0.5, 0.1686], ["Ga", 0.5, 0.8333, 0.1686], ["Ga", 0.5, 0.3333, 0.1686], ["Ga", 0.6667, 0.6667, 0.1686], ["Ga", 0.8333, 1.0, 0.1686], ["Ga", 0.6667, 0.1667, 0.1686], ["Ga", 0.8333, 0.5, 0.1686], ["Ga", 0.0, 0.8333, 0.1686], ["Ga", 1.0, 0.3333, 0.1686], ["N", 0.0, 0.5, 0.1824], ["N", 0.1667, 0.8333, 0.1824], ["N", 0.0, 0.0, 0.1824], ["N", 0.1667, 0.3333, 0.1824], ["N", 0.3333, 0.6667, 0.1824], ["N", 0.3333, 0.1667, 0.1824], ["N", 0.5, 0.5, 0.1824], ["N", 0.6667, 0.8333, 0.1824], ["N", 0.5, 0.0, 0.1824], ["N", 0.6667, 0.3333, 0.1824], ["N", 0.8333, 0.6667, 0.1824], ["N", 0.8333, 0.1667, 0.1824], ["Ga", 0.0, 0.5, 0.2248], ["Ga", 0.1667, 0.8333, 0.2248], ["Ga", 0.0, 0.0, 0.2248], ["Ga", 0.1667, 0.3333, 0.2248], ["Ga", 0.3333, 0.6667, 0.2248], ["Ga", 0.3333, 0.1667, 0.2248], ["Ga", 0.5, 0.5, 0.2248], ["Ga", 0.6667, 0.8333, 0.2248], ["Ga", 0.5, 0.0, 0.2248], ["Ga", 0.6667, 0.3333, 0.2248], ["Ga", 0.8333, 0.6667, 0.2248], ["Ga", 0.8333, 0.1667, 0.2248], ["N", 0.1667, 0.6667, 0.2386], ["N", 0.3333, 1.0, 0.2386], ["N", 0.1667, 0.1667, 0.2386], ["N", 0.3333, 0.5, 0.2386], ["N", 0.5, 0.8333, 0.2386], ["N", 0.5, 0.3333, 0.2386], ["N", 0.6667, 0.6667, 0.2386], ["N", 0.8333, 1.0, 0.2386], ["N", 0.6667, 0.1667, 0.2386], ["N", 0.8333, 0.5, 0.2386], ["N", 0.0, 0.8333, 0.2386], ["N", 1.0, 0.3333, 0.2386], ["H", 0.3333, 1.0, 0.2607], ["H", 0.1667, 0.1667, 0.2607], ["H", 0.3333, 0.5, 0.2607], ["H", 0.5, 0.8333, 0.2607], ["H", 0.6667, 0.6667, 0.2607], ["H", 0.6667, 0.1667, 0.2607], ["H", 0.8333, 0.5, 0.2607], ["H", 0.0, 0.8333, 0.2607], ["H", 1.0, 0.3333, 0.2607], ["O", 0.365, 0.3777, 0.9132], ["O", 0.0713, 0.0238, 0.8523], ["Ta", 0.4088, 0.3302, 0.8768], ["O", 0.4481, 0.9822, 0.6494], ["O", 0.6814, 0.585, 0.7544], ["O", 0.8254, 0.3661, 0.9109], ["O", 0.6366, 0.8398, 0.9622], ["O", 0.812, 0.1687, 0.9575], ["Ta", 0.76, 0.1602, 0.9198], ["O", 0.8804, 0.0063, 0.6949], ["O", 0.5355, 0.8022, 0.7892], ["O", 0.2804, 0.4466, 0.7995], ["O", 0.4623, 0.6796, 0.9119], ["Ta", 0.294, 0.9882, 0.6657], ["O", 0.3865, 0.1636, 0.8935], ["O", 0.7066, 0.3643, 0.6471], ["O", 0.0221, 0.0206, 0.6437], ["O", 0.8897, 0.5431, 0.8161], ["O", 0.1099, 0.8096, 0.7625], ["O", 0.4715, 0.6903, 0.8494], ["O", 0.1854, 0.3674, 0.9609], ["O", 0.9457, 0.7876, 0.719], ["O", 0.8594, 0.672, 0.9615], ["Ta", 0.103, 0.7372, 0.7244], ["Ta", 0.3855, 0.3451, 0.796], ["O", 0.0105, 0.2397, 0.8354], ["O", 0.6523, 0.0804, 0.7451], ["O", 0.932, 0.6484, 0.9116], ["O", 0.5881, 0.4854, 0.8754], ["O", 0.8457, 0.7258, 0.8556], ["Ta", 0.4986, 0.8332, 0.9381], ["O", 0.9845, 0.9699, 0.9612], ["O", 0.2964, 0.1002, 0.7468], ["Ta", 0.6777, 0.9821, 0.7753], ["O", 0.8306, 0.3572, 0.7706], ["O", 0.1583, 0.8477, 0.6444], ["O", 0.3512, 0.1389, 0.9577], ["O", 0.3461, 0.6412, 0.6517], ["O", 0.4019, 0.3383, 0.7007], ["La", 0.8005, 0.6683, 0.799], ["O", 0.7452, 0.8804, 0.7513], ["O", 0.6951, 0.3867, 0.9614], ["O", 0.5253, 0.6193, 0.7045], ["O", 0.257, 0.6548, 0.8165], ["Ta", 0.6489, 0.2423, 0.7634], ["O", 0.5126, 0.5093, 0.6448], ["Ta", 0.5721, 0.475, 0.7246], ["O", 0.4376, 0.9795, 0.8508], ["Ta", 0.0228, 0.8639, 0.8741], ["O", 0.8564, 0.0891, 0.7901], ["O", 0.8682, 0.1628, 0.6485], ["O", 0.2479, 0.8676, 0.7016], ["O", 0.0545, 0.0654, 0.745], ["O", 0.1706, 0.6158, 0.7309], ["O", 0.3961, 0.3717, 0.7544], ["La", 0.0332, 0.4486, 0.8051], ["O", 0.1518, 0.8427, 0.9601], ["O", 0.0004, 0.507, 0.962], ["O", 0.6018, 0.091, 0.7973], ["O", 0.0438, 0.4725, 0.8574], ["Ta", 0.8997, 0.9231, 0.7275], ["O", 0.9238, 0.2015, 0.8955], ["O", 0.6601, 0.9614, 0.9109], ["O", 0.1533, 0.9367, 0.9092], ["O", 0.1933, 0.0714, 0.692], ["O", 0.2002, 0.1793, 0.7957], ["Ta", 0.3812, 0.0507, 0.9262], ["O", 0.1137, 0.2682, 0.703], ["Ta", 0.1796, 0.0011, 0.7789], ["O", 0.6541, 0.8104, 0.6475], ["O", 0.9931, 0.5024, 0.6478], ["Ta", 0.33, 0.4941, 0.9374], ["La", 0.1397, 0.4978, 0.6854], ["O", 0.6055, 0.3184, 0.7317], ["Ta", 0.5002, 0.1349, 0.8285], ["O", 0.4658, 0.966, 0.9612], ["La", 0.2934, 0.7445, 0.8687], ["Ta", 0.859, 0.501, 0.9409], ["Ta", 0.9578, 0.0541, 0.8229], ["Ta", 0.4178, 0.64, 0.8115], ["O", 0.1049, 0.7675, 0.8597], ["O", 0.3322, 0.1487, 0.6448], ["O", 0.7066, 0.5266, 0.6943], ["Ta", 0.2455, 0.207, 0.7199], ["O", 0.658, 0.2642, 0.8479], ["O", 0.5804, 0.1478, 0.9205], ["O", 0.1844, 0.4729, 0.9052], ["O", 0.2511, 0.3468, 0.8633], ["O", 0.532, 0.5379, 0.8086], ["La", 0.8238, 0.4931, 0.865], ["Ta", 0.0092, 0.1476, 0.6667], ["O", 0.9774, 0.582, 0.6975], ["O", 0.7929, 0.9336, 0.8395], ["Ta", 0.0012, 0.8401, 0.9392], ["O", 0.3688, 0.8759, 0.9127], ["O", 0.1489, 0.3234, 0.6477], ["Ta", 0.8334, 0.5273, 0.6666], ["O", 0.3434, 0.67, 0.9598], ["O", 0.4786, 0.5176, 0.9611], ["O", 0.984, 0.9201, 0.7971], ["O", 0.8503, 0.6704, 0.6441], ["La", 0.6726, 0.7599, 0.8806], ["O", 0.408, 0.2572, 0.8356], ["Ta", 0.0829, 0.3447, 0.8757], ["O", 0.8953, 0.8617, 0.9054], ["O", 0.3109, 0.0109, 0.8033], ["O", 0.536, 0.2836, 0.7897], ["Ta", 0.5159, 0.6512, 0.6652]]}, "definitions": "The barrier for holes is the channel's valence edge less the insulator's, and that for electrons is the insulator's conduction edge less the channel's. By our own rule, the glass's valence edge passes over one filled level for every 20 anions, which in oxides usually puts it 0.2 to 0.7 eV under the highest, and with nitrogen can put it further. Its conduction edge passes over up to as many empty levels that are spread over fewer than ten atoms.", "run_times": ["r²SCAN and HSE06 on the channel's crystal (4 atoms): 11 s on 16 vCPUs (Intel Xeon).", "melt, quench and vibrations of the glass with PET-MAD, 6 runs (99 atoms): 1,501 to 2,446 s each on 4 vCPUs (AMD EPYC).", "r²SCAN relaxation of the glass in the DFT code, 6 runs (99 atoms): 170 to 598 s each on 16 vCPUs (AMD EPYC, Intel Xeon).", "levels of the glass in the DFT code, once with HSE06 and twice with dielectric-dependent PBE0, 6 runs (99 atoms): 294 to 474 s each on 16 vCPUs (AMD EPYC, Intel Xeon).", "melt and quench of the insulator on the channel with PET-MAD, 10 runs (276 atoms): 881 to 4,053 s each on 16 vCPUs (AMD EPYC, Intel Xeon).", "r²SCAN relaxation of the stack in the DFT code, 10 runs (366 atoms): 393 to 1,112 s each on 16 vCPUs (AMD EPYC, Intel Xeon)."]}